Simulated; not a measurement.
{"formula": "Sr2Pt3GaSn4", "space_group": "P-4m2", "property": "orbital make-up of the electronic states", "method": {"name": "r²SCAN, with Löwdin's projections of the states", "program": "our DFT code", "known_error": "In our tests on 61 crystals, our DFT code and VASP agreed within 0.05 eV on a centre and 1 point on a share nine times in ten, but another choice of orbitals often changes a share by 10 to 60% of itself, and typically moves a centre by 0.1 eV, or by 0.3 for an early metal's d and 0.7 for a metal's p."}, "notes": ["Our DFT code projects the states on free atoms' orbitals, made orthogonal by Löwdin's method, and our own script averages over energy, so counts and shares are approximate.", "A shell's centre is the mean energy of the middle 80% of its filled states, over all its element's atoms, and its marks are the means around their 10% and 90% points. Its count includes its share of the bonds, so a formally empty shell has one too.", "Energies are from the Fermi level, and states are counted down to −12 eV, or −17 for Ga 4s, Ga 4p, Sn 5s and Sn 5p. A shell may have gaps between its marks, so its centre is a mean and needn't be a level. Weight in a distant band can pull a mark far out, and the centre too.", "Densities of states are of both spins, and are converged to about 5%, except beside narrow peaks and in dips. Those at the Fermi level are averaged over about 0.1 eV, so beside a steep edge they take in its tail.", "The rest of the states lies in shells that aren't named, such as most elements' outer s, or in no orbital, as between the atoms. Most metals' empty p shells aren't projected on, so their neighbours' counts and shares take in part of that weight.", "The empty d shell of Sr is projected on for the shares, and not for the counts.", "The d shell of Sr is wide enough to take in part of the neighbours' states, so its weight at the Fermi level can be too high.", "These states are calculated without spin–orbit coupling, which would split Pt 5d and Sn 5p."], "values": {"filled_shells": {"Pt 5d": {"electrons_per_atom": 9.2, "centre_eV": -3.4, "lower_mark_eV": -4.9, "upper_mark_eV": -1.8}, "Ga 4s": {"electrons_per_atom": 1.2, "centre_eV": -6.39, "lower_mark_eV": -9.8, "upper_mark_eV": -1.4}, "Ga 4p": {"electrons_per_atom": 2.3, "centre_eV": -3.74, "lower_mark_eV": -8.5, "upper_mark_eV": -0.8}, "Sn 5s": {"electrons_per_atom": 1.4, "centre_eV": -7.76, "lower_mark_eV": -10.0, "upper_mark_eV": -2.3}, "Sn 5p": {"electrons_per_atom": 2.9, "centre_eV": -3.26, "lower_mark_eV": -6.6, "upper_mark_eV": -0.5}}, "states_at_the_fermi_level_per_eV_per_atom": 0.39, "mean_states_per_eV_per_atom_in_ranges_from_the_fermi_level": {"−1.5 to 0 eV": 0.47, "−0.3 to 0 eV": 0.4, "0 to 0.3 eV": 0.36, "0 to 1.5 eV": 0.32}, "shares_at_the_fermi_level_percent": {"Sn 5p": 41, "Sr 4d": 18, "Pt 5d": 18, "Ga 4p": 6, "Sn 5s": 5, "Ga 4s": 2, "the rest": 10}, "states_at_the_fermi_level_per_eV_per_atom_of_its_element": {"Sr 4d": 0.35, "Pt 5d": 0.23, "Ga 4s": 0.096, "Ga 4p": 0.23, "Sn 5s": 0.048, "Sn 5p": 0.39}}, "structure": {"cell": {"a": 4.63, "c": 10.952}, "sites": [["Sr", "2g", 0, 0.5, 0.2464], ["Pt", "1a", 0, 0, 0], ["Pt", "2g", 0, 0.5, 0.6245], ["Ga", "1b", 0.5, 0.5, 0], ["Sn", "1c", 0.5, 0.5, 0.5], ["Sn", "1d", 0, 0, 0.5], ["Sn", "2g", 0, 0.5, 0.8655]], "relaxed_in": "r²SCAN", "starting_structure": "a calculated one from the Alexandria database"}, "ground_state": {"method": "r²SCAN", "program": "our DFT code", "energy_above_hull_meV_per_atom": 39, "magnetic_order": "none"}, "notes_on_the_results": {"notes": ["Within 1.5 eV of the Fermi level the density of states, per eV and atom and averaged over about 0.1 eV, is highest (0.57) at −0.75 eV. Within 1.5 eV of the Fermi level it is lowest (0.15) at the upper end of that range."]}, "run_times": {"this_property": ["Our DFT code, r²SCAN single point with density of states, 2 runs (10 atoms, 256 k-points, 1,176-point k-mesh for the density of states): 39 to 45 s each on 16 vCPUs (AMD EPYC).", "Of these, the runs added for the analysis of the shells (methods run: r²SCAN) used 10 vCPU-minutes.", "Of these, the runs added for the analysis of the Fermi level (methods run: r²SCAN) used 12 vCPU-minutes.", "A calculation may also rest on runs that weren't added for it."]}}